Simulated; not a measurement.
{"formula": "PtAu8Zn2", "space_group": "C2/m", "property": "Bader charges", "method": {"name": "r²SCAN, with Bader's analysis of the density", "program": "our DFT code", "known_error": "In our tests on over 100 crystals, our DFT code's and VASP's mean charges of an element differed by 0.01 e in the median, and by about 0.3 e at most, in perchlorates, where our DFT code's match a calculation with all the electrons."}, "notes": ["Sites are numbered by element in the order of the structure's list, and are given only where an element's atoms differ by 0.05 e or more.", "A Bader charge is not an oxidation state: in a salt it's usually smaller, and in an alloy it also counts how the atoms share the space.", "Our own script averages the atoms' charges, and gives any maximum of the density on a bond between two like atoms of a non-metal or metalloid to those atoms.", "Electrons between the atoms, as in an electride, count as an atom's unless the density has a maximum there.", "The values leave out spin–orbit coupling."], "values": {"mean_charges_e": {"Pt": -0.15, "Au": -0.16, "Zn": 0.7}, "charges_of_unlike_sites_e": {"Au1": -0.19, "Au2": -0.16, "Au3": -0.2, "Au4": -0.07}, "mean_basin_volumes_Å3": {"Pt": 17.6, "Au": 17.9, "Zn": 11.2}}, "structure": {"cell": {"a": 14.447, "b": 4.072, "c": 6.522, "beta": 107.37}, "sites": [["Pt", "2a", 0, 0, 0], ["Au", "4i", 0.1, 0, 0.4607], ["Au", "4i", 0.1793, 0, 0.916], ["Au", "4i", 0.3531, 0, 0.7911], ["Au", "4i", 0.4563, 0, 0.2688], ["Zn", "4i", 0.2771, 0, 0.3479]], "relaxed_in": "r²SCAN", "starting_structure": "a calculated one from the Alexandria database"}, "ground_state": {"method": "r²SCAN", "program": "our DFT code", "energy_above_hull_meV_per_atom": 80, "magnetic_order": "none"}, "run_times": {"this_property": ["Our DFT code, r²SCAN single point with Bader charges (11 atoms, 540 k-points): 45 s on 16 vCPUs (Intel Xeon)."]}}